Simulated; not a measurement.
{"material": "amorphous Sn₇₉Al₇In₇Zn₇ oxide", "family": "amorphous oxide semiconductors", "design": {"base": "Sn", "second": "Zn", "second_percent": 7, "third": "Al", "third_percent": 7, "fourth": "In", "fourth_percent": 7}, "nominal_atomic_percent": {"Al": 2.45, "In": 2.45, "O": 65.03, "Sn": 27.62, "Zn": 2.45}, "method": "One cell of this glass, which learned potentials quenched from the melt and DFT then relaxed. One cell's values scatter about the glass's. Springs kept the hot anions from pairing. So fast a quench leaves more disorder than a real glass has, and the composition may really crystallise or unmix. VASP then calculated the cells in r²SCAN+rVV10 at one k-point, without spin. A cell counts as relaxed if no force is over 0.15 eV/Å. A learned potential proposes how the ions follow a strain or a field, and directions in which it slides are pinned. That can leave one cell's modulus a fifth too high. The moduli are Voigt's averages, an upper bound. Neighbours are counted within 1.32 times the cation's usual distance to its three nearest anions, and their means are over the cations. The mean bond length averages each kind of bond's median. The formation energy is from the elements' crystals and molecules, whose runs had their own cutoff and k-meshes, with no correction. The electrons' responses are plain r²SCAN's. The spectrum is of independent electrons on a finer mesh, with the empty bands raised by HSE06's shift. Tauc's line is fitted where α is 30,000 to 200,000 per cm, and no gap is given where it ends well below the cells' lowest transitions. The index is at 633 nm, from ε∞ in a finite field, with that spectrum's dispersion.", "check_against_measurements": {"summary": "Against measurements on dense films and bulk glasses of oxides and oxynitrides, this method's mean error, and its root-mean-square error in a change, were: density 1% low and 5% (45 cases); Young's modulus 18% low and 21% (29 cases); index 1% high and 3% (34 cases); dielectric constant κ 3% low and 37% (76 cases); Tauc gap 13% low and 23% (31 cases, and 1 with no value). Over amorphous materials of all sorts, they were 1% high and 2% for 50 bond lengths, and 1% high and 13% for 53 coordination numbers. No formation energy or thermal conductivity was compared.", "properties": {"density": {"bar": "met", "least_change_taken_as_resolved": "12%"}, "Young's modulus": {"bar": "missed, with an error in a change of 21% (23% among films), against a bar of 11% and 64% for predicting no change", "least_change_taken_as_resolved": "26%"}, "refractive index": {"bar": "missed, with an error in a change of 4.1% among films, against a bar of 3.5% and 19% for predicting no change", "least_change_taken_as_resolved": "7%"}, "dielectric constant κ": {"bar": "missed, with an error in a change of 37% (45% among films), against a bar of 15% and 90% for predicting no change", "least_change_taken_as_resolved": "57%"}, "mean bond length": {"bar": "missed, with an error in a change of 2.7% among films, against a bar of 2% and 22% for predicting no change", "least_change_taken_as_resolved": "4%"}, "mean coordination number": {"bar": "missed, with an error in a change of 13% (15% among films), against a bar of 10% and 69% for predicting no change", "least_change_taken_as_resolved": "17%"}}}, "atoms_in_the_cell": {"Al": 2, "In": 2, "O": 64, "Sn": 28, "Zn": 2}, "density_g_per_cm3": 6.361, "youngs_modulus_gpa": 134.039, "mean_coordination": 5.676, "mean_bond_length_angstrom": 2.059, "formation_energy_ev_per_atom": -1.809, "bulk_modulus_gpa": 124.745, "shear_modulus_gpa": 50.737, "failures": [], "structure_from_the_learned_potential": {"cubic_cell_side_angstrom": 10.78, "positions_angstrom": {"Al": [[3.975, 9.649, 1.536], [6.556, 6.152, 3.421]], "In": [[0.088, 10.137, 5.687], [8.706, 6.29, 5.893]], "O": [[8.459, 0.916, 0.063], [0.386, 4.132, 7.849], [4.973, 3.985, 5.275], [4.855, 4.486, 0.268], [10.221, 4.868, 2.608], [3.487, 2.721, 7.62], [6.776, 5.683, 1.708], [9.813, 7.625, 4.685], [1.029, 1.307, 8.984], [5.726, 4.252, 8.185], [4.484, 7.481, 8.158], [10.134, 6.924, 10.267], [10.703, 1.894, 0.699], [4.158, 8.929, 6.07], [2.179, 3.719, 5.224], [10.024, 4.614, 5.392], [2.689, 8.724, 2.602], [8.145, 3.866, 10.31], [2.131, 4.848, 0.969], [2.893, 5.96, 6.402], [2.008, 2.808, 2.59], [5.414, 2.54, 2.118], [6.376, 1.748, 7.192], [8.591, 9.716, 9.269], [0.383, 1.617, 6.052], [7.698, 0.064, 2.591], [2.828, 4.895, 9.031], [6.071, 2.371, 10.116], [2.873, 9.535, 8.333], [4.137, 4.972, 2.669], [7.799, 8.449, 1.151], [8.48, 2.412, 5.444], [6.057, 1.267, 4.72], [3.721, 0.325, 2.697], [6.527, 9.802, 6.686], [5.189, 9.549, 3.827], [6.058, 8.855, 9.812], [1.977, 7.389, 0.469], [10.364, 2.273, 3.391], [2.11, 6.257, 3.675], [7.623, 5.123, 4.314], [8.941, 1.692, 8.086], [8.482, 4.303, 7.719], [10.535, 9.921, 7.683], [2.624, 10.113, 0.455], [5.541, 10.463, 1.036], [4.59, 0.511, 8.916], [1.194, 7.203, 8.402], [3.194, 2.286, 10.607], [0.209, 9.63, 10.272], [10.539, 7.77, 2.203], [7.128, 6.279, 9.609], [3.269, 1.083, 5.303], [7.282, 7.791, 3.725], [5.037, 6.689, 4.237], [9.285, 6.817, 7.827], [10.175, 10.201, 2.193], [1.285, 10.777, 4.021], [8.079, 2.911, 2.228], [4.65, 7.79, 1.256], [8.874, 10.188, 4.973], [1.722, 8.786, 5.616], [6.793, 6.958, 6.426], [10.734, 4.51, 10.342]], "Sn": [[3.091, 6.648, 1.978], [2.673, 0.416, 9.54], [4.342, 3.422, 9.377], [1.336, 5.934, 10.02], [4.748, 2.225, 6.04], [2.182, 4.232, 7.207], [7.279, 2.922, 8.607], [0.445, 3.669, 1.381], [9.036, 5.454, 9.392], [1.489, 1.964, 4.39], [7.575, 0.637, 5.911], [9.288, 1.205, 1.954], [3.597, 5.233, 4.632], [10.148, 8.339, 8.823], [5.939, 8.32, 5.248], [3.625, 3.333, 1.552], [7.299, 10.077, 0.055], [3.131, 9.915, 4.412], [10.036, 0.498, 9.386], [6.377, 7.222, 0.367], [8.994, 3.763, 3.861], [6.689, 3.676, 0.915], [0.952, 9.086, 1.273], [5.736, 0.614, 2.86], [2.664, 7.868, 7.178], [4.992, 9.477, 8.171], [9.918, 3.054, 6.769], [8.943, 8.782, 3.107]], "Zn": [[5.916, 6.172, 7.958], [0.197, 6.461, 3.61]]}}, "structure_relaxed_by_dft": {"cubic_cell_side_angstrom": 10.752, "positions_angstrom": {"Al": [[3.951, 9.613, 1.53], [6.523, 6.145, 3.403]], "In": [[10.744, 9.635, 5.542], [8.672, 6.305, 5.867]], "O": [[8.466, 0.942, 0.028], [0.36, 4.304, 7.847], [5.009, 3.964, 5.261], [4.835, 4.463, 0.282], [10.186, 4.871, 2.616], [3.474, 2.679, 7.612], [6.759, 5.695, 1.694], [9.827, 7.73, 4.722], [1.023, 1.324, 8.959], [5.704, 4.224, 8.188], [4.486, 7.453, 8.171], [10.085, 6.929, 10.247], [10.702, 1.921, 0.705], [4.189, 8.947, 6.087], [2.234, 3.705, 5.201], [10.008, 4.682, 5.363], [2.662, 8.688, 2.596], [8.107, 3.88, 10.294], [2.147, 4.813, 0.976], [2.934, 5.905, 6.425], [1.995, 2.775, 2.632], [5.4, 2.521, 2.139], [6.365, 1.739, 7.189], [8.558, 9.704, 9.203], [0.476, 1.832, 6.168], [7.688, 0.052, 2.527], [2.82, 4.855, 9.015], [6.063, 2.334, 10.122], [2.852, 9.511, 8.297], [4.152, 4.95, 2.679], [7.771, 8.476, 1.11], [8.459, 2.46, 5.448], [6.07, 1.243, 4.715], [3.689, 0.31, 2.699], [6.563, 9.785, 6.675], [5.177, 9.509, 3.795], [6.033, 8.852, 9.773], [1.943, 7.334, 0.477], [10.317, 2.251, 3.418], [2.092, 6.198, 3.66], [7.602, 5.131, 4.297], [8.912, 1.705, 8.042], [8.428, 4.32, 7.708], [10.509, 9.854, 7.565], [2.61, 10.063, 0.437], [5.51, 10.441, 1.036], [4.587, 0.515, 8.882], [1.2, 7.193, 8.393], [3.179, 2.249, 10.605], [0.21, 9.609, 10.208], [10.455, 7.753, 2.196], [7.107, 6.284, 9.572], [3.277, 1.059, 5.285], [7.288, 7.77, 3.709], [5.022, 6.693, 4.236], [9.258, 6.813, 7.788], [10.185, 10.203, 2.156], [1.228, 10.696, 4.143], [8.052, 2.907, 2.229], [4.624, 7.764, 1.241], [8.808, 10.193, 4.884], [1.803, 8.575, 5.54], [6.772, 6.952, 6.411], [10.681, 4.509, 10.354]], "Sn": [[3.082, 6.613, 1.982], [2.663, 0.408, 9.505], [4.317, 3.392, 9.371], [1.325, 5.891, 9.968], [4.748, 2.208, 6.026], [2.158, 4.171, 7.186], [7.257, 2.909, 8.609], [0.463, 3.678, 1.409], [9.002, 5.458, 9.373], [1.449, 1.928, 4.442], [7.605, 0.667, 5.924], [9.281, 1.227, 1.928], [3.605, 5.209, 4.64], [10.119, 8.321, 8.783], [5.949, 8.328, 5.235], [3.606, 3.295, 1.581], [7.253, 10.113, 0.007], [3.114, 9.877, 4.412], [10.013, 0.491, 9.296], [6.353, 7.228, 0.349], [8.967, 3.761, 3.862], [6.661, 3.678, 0.933], [0.937, 9.042, 1.244], [5.716, 0.601, 2.861], [2.696, 7.803, 7.187], [4.983, 9.464, 8.12], [9.889, 3.148, 6.777], [8.853, 8.832, 2.997]], "Zn": [[5.894, 6.134, 7.928], [0.189, 6.47, 3.62]]}}, "run_times": ["melt and quench on the learned potential PET-MAD-S 1.6 (with VASP's single points, to correct its pressure), 6 runs (98 to 100 atoms): 2,219 to 4,202 s each on 16 vCPUs (AMD EPYC, Intel Xeon).", "r²SCAN+rVV10 relaxation in VASP, 6 runs (98 to 100 atoms): 573 to 1,641 s each on 16 vCPUs (AMD EPYC, Intel Xeon).", "r²SCAN response to a field in VASP, 4 runs (100 atoms): 1,416 to 3,560 s each on 16 vCPUs (AMD EPYC, Intel Xeon).", "r²SCAN+rVV10 force constants in VASP, 4 runs (100 atoms): 1,646 to 2,306 s each on 16 vCPUs (AMD EPYC, Intel Xeon).", "r²SCAN+rVV10 elastic constants in VASP, 6 runs (98 to 100 atoms): 2,903 to 4,308 s each on 16 vCPUs (AMD EPYC, Intel Xeon).", "HSE06 levels in VASP, 4 runs (100 atoms): 302 to 540 s each on 16 vCPUs (AMD EPYC, Intel Xeon).", "r²SCAN optical spectrum in VASP, 4 runs (100 atoms): 1,217 to 2,113 s each on 16 vCPUs (AMD EPYC, Intel Xeon)."]}